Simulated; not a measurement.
{"material": "Fm-3m Co₂MnGe(100) on Fd-3m PrMg₂(100)", "family": "joints between two conductors", "design": {"substrate": "PrMg2", "film": "Co2MnGe", "fit": 1}, "method": "One abrupt interface between two stoichiometric slabs in vacuum, at 0 K, with the film strained to the substrate. Indices are on the axes of each space group's standard setting. Each crystal was relaxed beforehand in r²SCAN+rVV10 in VASP. The learned potential PET-MAD ranked its faces and endings, and with D3 chose the arrangement, and but for magnetic metals and some other magnets set the film's thinning and inner displacements and each slab's far face, which DFT holds as they are. r²SCAN+rVV10 in our DFT code (PAW, 480 eV, dipole correction) relaxed up to 6 Å on each side of the interface, and the same atoms of each slab alone, for up to three pairs of endings. The values are those of the pair with the highest work of separation less the cost of its two cuts, which is the potential's less what the bare slabs gain in DFT.", "check_against_measurements": {"summary": "The works were compared with published values for 30 pairs. The 6 pairs of solid elements, whose values rest on estimated surface energies, were 0.27 J/m² off (root mean square), but the 24 of a metal on a carbide, nitride or boride, mostly measured as liquid drops and then raised by 28% (the median by which the solid metals' calculated surface energies exceed their liquids' measured surface tensions), were 1.3 J/m² too high on average, and their differences hardly beat predicting none (1.15 against 1.26 J/m²). The work functions of 41 faces, nearly all of elements, were 0.31 eV off, and 0.11 eV too low on average. Works between other compounds, and the distance, are unchecked. About a fifth of the library was added after this comparison: most of its magnets, ordered alloys and semimetals, every crystal of over 24 atoms, and those with Pr, Nd or a noble gas.", "properties": {"work of separation": {"bar": "missed, with an error in a change of 1.18 J/m², against a bar of 0.45 and 1.44 for predicting no change", "least_change_taken_as_resolved": "1.45 J/m²"}, "contact potential": {"bar": "missed, with an error in a change of 0.41 eV, against a bar of 0.30 and 0.82 for predicting no change", "least_change_taken_as_resolved": "0.45 eV"}}}, "warnings": ["r²SCAN often makes a magnetic metal's moments too large, as it may Co₂MnGe's.", "The 4f electrons of Pr are held in the core, as for a trivalent atom, by pslibrary's PAW files with an added f projector that was set by agreement with VASP.", "Nothing tests how far the two crystals would react in time, or whether this interface could be grown. Other faces, endings or oxygen contents can give very different values."], "caution": "Some of these results are doubtful; see the notes after them.", "substrate": {"formula": "PrMg2", "space_group": "Fd-3m", "lattice_lengths_A": [8.689, 8.689, 8.689], "face": "(100)", "cells_in_the_ending": 1, "outer_planes_before_relaxing": "Pr, Mg₂ at 1.1 Å, Pr at 2.2 Å", "on_the_relaxed_bare_face": "each element's outermost atom lies at a depth of 0.0 Å for Pr and 0.7 Å for Mg", "bare_work_function_eV": 3.08}, "film": {"formula": "Co2MnGe", "space_group": "Fm-3m", "lattice_lengths_A": [5.669, 5.669, 5.669], "face": "(100)", "cells_in_the_ending": 1, "outer_planes_before_relaxing": "Co₂, MnGe at 1.4 Å, Co₂ at 2.8 Å", "on_the_relaxed_bare_face": "each element's outermost atom lies at a depth of 0.0 Å for Co, 1.6 Å for Mn and 1.6 Å for Ge", "note": "The lattice lengths are the unstrained crystal's, and the bare levels the strained film's.", "bare_work_function_eV": 4.28}, "fit": "5 cells of Co₂MnGe(100) on 2 of PrMg₂(100), with [031] along [001], in 75.5 Å² and 136 atoms; the film is strained by −3.1% and −3.1% in the plane and +3.4% along its normal", "values": {"work_of_separation_J_per_m2": 2.64, "shortest_distance_across_A": 2.55, "contact_potential_eV": 1.2}, "standard_errors": {"work_of_separation_J_per_m2": 0.02, "contact_potential_eV": 0.09, "shortest_distance_across_A": 0.02}, "definitions": {"work_of_separation_J_per_m2": "The energy to part the interface into two relaxed slabs, with the film still strained.", "shortest_distance_across_A": "The shortest distance between an atom of the substrate and one of the film.", "contact_potential_eV": "The film's work function less the substrate's, on the bare faces that join.", "standard_errors": "Rough allowances for tied endings, a field in a slab, charge in r²SCAN's bands or a semimetal's gap on the k-mesh. They aren't statistical, and leave out the method's own error."}, "search": ["the learned potential PET-MAD, with D3's dispersion, relaxed 48 placings of 6 pairs of endings, and has a work of separation of 3.07 J/m² for this one", "PrMg₂ ends, before relaxing and in one cell of its face, in Pr, Mg₂ at 1.1 Å, Pr at 2.2 Å", "Co₂MnGe ends, before relaxing and in one cell of its face, in Co₂, MnGe at 1.4 Å, Co₂ at 2.8 Å", "the potential has no spin, and was given La in place of Pr, Ni in place of Co and Cr in place of Mn", "in the search, magnetic Co₂MnGe kept its bulk's structure throughout"], "other_endings": ["in the same DFT with PrMg₂ ending in Mg, Pr at 1.1 Å, Mg₂ at 2.2 Å (the cut goes through a plane of Mg₂, and leaves it partly filled, with Mg), which ranks 0.18 J/m² behind: contact potential +1.02 eV and work of separation 2.59 J/m², with a bare work function of 3.26 eV for PrMg₂ and Co–Mg nearest across (its joined cell's furthest atom, of Mg, moved 3.24 Å; less sure, for a rearranged joined cell and a slab that may have changed form)", "in the same DFT with PrMg₂ ending in Mg₂, Pr at 1.1 Å, Mg₂ at 2.2 Å, which ranks 0.33 J/m² behind: contact potential +0.74 eV and work of separation 2.37 J/m², with a bare work function of 3.54 eV for PrMg₂ and Co–Mg nearest across (its joined cell's furthest atom, of Co, moved 0.46 Å)", "another pair of endings ties with the first, in this ranking or in the potential's alone, so its values could have come first"], "bonding": "shortest distance across 2.55 Å (Co–Pr, the film's atom first); contacts within 1.17 times their covalent radii and 0.7 Å of both atoms' shortest: Co–Pr 14.6 per nm² at 2.55–3.21 Å, Co–Mg 15.9 per nm² at 2.58–2.84 Å, Ge–Pr 1.3 per nm² at 3.16 Å", "magnetism": ["bulk Co₂MnGe is ferromagnetic, with 1.0 µB on Co and 3.2 µB on Mn and 5.0 µB for each formula unit, which came lowest from 10 collinear starts in VASP's r²SCAN before it was relaxed, by 159 meV for each magnetic atom; longer and non-collinear orders weren't tried, and the real crystal's may differ", "in our DFT code's spheres, which differ from VASP's, its magnetic atoms nearest the interface have 1.3 to 1.9 µB on Co, against 1.9 µB on Co at the bare face; inside the slab they have 3.1 µB on Mn and 1.0 to 1.1 µB on Co", "with spins started as in the bulk, the joined cell has 137.2 µB, and its parts 141.1"], "moments_of_the_structures_atoms_bohr_magnetons": [0.01, 0.0, 0.01, 0.01, 0.01, 0.02, 0.01, 0.01, 0.09, 0.01, 0.0, 0.04, 0.01, 0.01, -0.07, -0.05, -0.02, -0.1, 0.01, 0.01, 0.02, 0.01, 0.01, 0.02, 0.0, 0.01, 0.14, 0.0, 0.0, -0.02, 0.02, 0.01, -0.01, -0.03, -0.02, -0.08, 3.68, -0.07, 1.16, 1.16, 3.09, -0.04, 1.07, 1.07, 3.07, -0.04, 1.08, 1.06, 3.13, -0.04, 1.11, 1.03, 3.19, -0.04, 1.82, 1.32, 3.68, -0.07, 1.16, 1.15, 3.09, -0.04, 1.06, 1.07, 3.08, -0.04, 1.06, 1.08, 3.12, -0.04, 1.04, 1.14, 3.26, -0.05, 1.77, 1.86, 3.68, -0.07, 1.15, 1.16, 3.09, -0.04, 1.06, 1.07, 3.08, -0.04, 1.04, 1.06, 3.13, -0.04, 1.17, 1.07, 3.34, -0.05, 1.43, 1.45, 3.68, -0.07, 1.16, 1.15, 3.09, -0.04, 1.07, 1.07, 3.08, -0.04, 1.05, 1.05, 3.09, -0.04, 1.15, 1.13, 3.4, -0.05, 1.51, 1.4, 3.68, -0.07, 1.16, 1.16, 3.09, -0.04, 1.07, 1.06, 3.07, -0.04, 1.06, 1.05, 3.15, -0.04, 0.98, 1.09, 3.31, -0.05, 1.53, 1.86], "structure": {"cell_A": [[6.144, 6.144, 0.0], [-6.144, 6.144, 0.0], [0.0, 0.0, 40.32]], "symbols": "Mg Mg Pr Mg Mg Pr Mg Mg Pr Mg Mg Pr Mg Mg Pr Mg Mg Pr Mg Mg Pr Mg Mg Pr Mg Mg Pr Mg Mg Pr Mg Mg Pr Mg Mg Pr Mn Ge Co Co Mn Ge Co Co Mn Ge Co Co Mn Ge Co Co Mn Ge Co Co Mn Ge Co Co Mn Ge Co Co Mn Ge Co Co Mn Ge Co Co Mn Ge Co Co Mn Ge Co Co Mn Ge Co Co Mn Ge Co Co Mn Ge Co Co Mn Ge Co Co Mn Ge Co Co Mn Ge Co Co Mn Ge Co Co Mn Ge Co Co Mn Ge Co Co Mn Ge Co Co Mn Ge Co Co Mn Ge Co Co Mn Ge Co Co Mn Ge Co Co", "substrate_atoms": 36, "positions_from_the_learned_potential_A": [[1.54, 3.07, 7.07], [-1.55, 9.22, 7.07], [-3.08, 6.14, 8.12], [-0.0, 4.63, 9.15], [-0.01, 1.52, 9.14], [3.07, 3.08, 10.11], [-1.54, 6.14, 11.32], [-4.61, 6.15, 11.32], [-0.0, 3.07, 12.41], [-3.07, 7.68, 13.49], [3.07, 4.61, 13.49], [-6.14, 6.14, 14.67], [1.48, 3.08, 15.53], [-1.44, 9.22, 15.48], [-3.14, 6.1, 17.21], [-0.03, 4.63, 18.11], [0.05, 1.55, 17.87], [-2.94, 9.31, 18.18], [1.54, 9.21, 7.07], [-1.55, 3.07, 7.07], [3.06, 6.14, 8.12], [-0.0, 10.77, 9.15], [-0.01, 7.66, 9.14], [3.07, 9.22, 10.11], [4.61, 6.14, 11.32], [1.54, 6.15, 11.32], [-0.0, 9.22, 12.41], [3.07, 7.68, 13.49], [-3.07, 4.61, 13.49], [-0.0, 6.14, 14.67], [1.45, 9.23, 15.51], [-1.43, 3.07, 15.48], [3.0, 6.11, 17.05], [-0.02, 10.79, 18.11], [0.01, 7.67, 17.86], [-3.0, 3.02, 18.15], [2.34, 5.8, 33.25], [1.11, 8.26, 33.25], [0.5, 6.42, 31.78], [2.96, 7.64, 31.78], [1.11, 8.26, 30.32], [2.34, 5.8, 30.32], [2.96, 7.64, 28.85], [0.5, 6.42, 28.85], [2.34, 5.8, 27.39], [1.11, 8.26, 27.39], [0.5, 6.42, 25.92], [2.96, 7.64, 25.92], [1.11, 8.26, 24.46], [2.34, 5.8, 24.46], [2.96, 7.64, 22.99], [0.5, 6.42, 22.99], [2.34, 5.8, 21.53], [1.11, 8.26, 21.53], [0.5, 6.42, 20.06], [2.96, 7.64, 20.06], [-0.11, 10.72, 33.25], [4.8, 7.03, 33.25], [4.19, 5.19, 31.78], [-5.64, 6.42, 31.78], [4.8, 7.03, 30.32], [-0.11, 10.72, 30.32], [-5.64, 6.42, 28.85], [4.19, 5.19, 28.85], [-0.11, 10.72, 27.39], [4.8, 7.03, 27.39], [4.19, 5.19, 25.92], [-5.64, 6.42, 25.92], [4.8, 7.03, 24.46], [-0.11, 10.72, 24.46], [-5.64, 6.42, 22.99], [4.19, 5.19, 22.99], [-0.11, 10.72, 21.53], [4.8, 7.03, 21.53], [4.19, 5.19, 20.06], [-5.64, 6.42, 20.06], [1.11, 2.12, 33.25], [-0.11, 4.57, 33.25], [-0.73, 2.73, 31.78], [1.73, 3.96, 31.78], [-0.11, 4.57, 30.32], [1.11, 2.12, 30.32], [1.73, 3.96, 28.85], [-0.73, 2.73, 28.85], [1.11, 2.12, 27.39], [-0.11, 4.57, 27.39], [-0.73, 2.73, 25.92], [1.73, 3.96, 25.92], [-0.11, 4.57, 24.46], [1.11, 2.12, 24.46], [1.73, 3.96, 22.99], [-0.73, 2.73, 22.99], [1.11, 2.12, 21.53], [-0.11, 4.57, 21.53], [-0.73, 2.73, 20.06], [1.73, 3.96, 20.06], [-1.34, 7.03, 33.25], [-2.57, 9.49, 33.25], [-3.19, 7.64, 31.78], [-0.73, 8.87, 31.78], [-2.57, 9.49, 30.32], [-1.34, 7.03, 30.32], [-0.73, 8.87, 28.85], [-3.19, 7.64, 28.85], [-1.34, 7.03, 27.39], [-2.57, 9.49, 27.39], [-3.19, 7.64, 25.92], [-0.73, 8.87, 25.92], [-2.57, 9.49, 24.46], [-1.34, 7.03, 24.46], [-0.73, 8.87, 22.99], [-3.19, 7.64, 22.99], [-1.34, 7.03, 21.53], [-2.57, 9.49, 21.53], [-3.19, 7.64, 20.06], [-0.73, 8.87, 20.06], [-2.57, 3.34, 33.25], [-3.8, 5.8, 33.25], [1.73, 10.1, 31.78], [-1.96, 5.19, 31.78], [-3.8, 5.8, 30.32], [-2.57, 3.34, 30.32], [-1.96, 5.19, 28.85], [1.73, 10.1, 28.85], [-2.57, 3.34, 27.39], [-3.8, 5.8, 27.39], [1.73, 10.1, 25.92], [-1.96, 5.19, 25.92], [-3.8, 5.8, 24.46], [-2.57, 3.34, 24.46], [-1.96, 5.19, 22.99], [1.73, 10.1, 22.99], [-2.57, 3.34, 21.53], [-3.8, 5.8, 21.53], [1.73, 10.1, 20.06], [-1.96, 5.19, 20.06]], "relaxed_positions_A": [[1.54, 3.07, 7.07], [-1.55, 9.22, 7.07], [-3.08, 6.14, 8.12], [-0.0, 4.63, 9.15], [-0.01, 1.52, 9.14], [3.07, 3.08, 10.11], [-1.54, 6.14, 11.32], [-4.61, 6.15, 11.32], [0.0, 3.07, 12.41], [-3.07, 7.68, 13.49], [3.07, 4.61, 13.49], [-6.15, 6.16, 14.63], [1.49, 3.07, 15.59], [-1.49, 9.22, 15.57], [-3.16, 6.02, 17.13], [-0.06, 4.57, 17.99], [0.02, 1.53, 17.88], [-2.94, 9.17, 18.47], [1.54, 9.21, 7.07], [-1.55, 3.07, 7.07], [3.06, 6.14, 8.12], [-0.0, 10.77, 9.15], [-0.01, 7.66, 9.14], [3.07, 9.22, 10.11], [4.61, 6.14, 11.32], [1.54, 6.15, 11.32], [0.0, 9.22, 12.41], [3.07, 7.68, 13.49], [-3.07, 4.61, 13.49], [0.02, 6.15, 14.6], [1.46, 9.21, 15.56], [-1.48, 3.08, 15.56], [2.94, 6.0, 17.23], [-0.05, 10.73, 18.07], [-0.11, 7.55, 17.84], [-3.06, 2.92, 18.37], [2.41, 5.79, 33.47], [1.18, 8.25, 33.47], [0.56, 6.4, 32.01], [3.02, 7.63, 32.01], [1.18, 8.25, 30.54], [2.41, 5.79, 30.54], [3.02, 7.63, 29.08], [0.56, 6.4, 29.08], [2.41, 5.79, 27.61], [1.18, 8.25, 27.61], [0.56, 6.4, 26.15], [3.02, 7.63, 26.15], [1.16, 8.25, 24.68], [2.39, 5.78, 24.67], [3.01, 7.64, 23.2], [0.56, 6.43, 23.18], [2.42, 5.72, 21.81], [1.23, 8.25, 21.68], [0.76, 6.39, 20.02], [3.07, 7.35, 20.26], [-0.05, 10.7, 33.47], [4.86, 7.02, 33.47], [4.25, 5.17, 32.01], [-5.58, 6.4, 32.01], [4.86, 7.02, 30.54], [-0.05, 10.7, 30.54], [-5.58, 6.4, 29.08], [4.25, 5.17, 29.08], [-0.05, 10.7, 27.61], [4.86, 7.02, 27.61], [4.25, 5.17, 26.15], [-5.58, 6.4, 26.15], [4.85, 7.02, 24.68], [-0.06, 10.69, 24.67], [-5.59, 6.43, 23.24], [4.24, 5.16, 23.23], [-0.11, 10.75, 21.74], [4.9, 7.08, 21.79], [4.33, 5.42, 20.06], [-5.6, 6.37, 20.06], [1.18, 2.1, 33.47], [-0.05, 4.56, 33.47], [-0.67, 2.72, 32.01], [1.79, 3.94, 32.01], [-0.05, 4.56, 30.54], [1.18, 2.1, 30.54], [1.79, 3.94, 29.08], [-0.67, 2.72, 29.08], [1.18, 2.1, 27.61], [-0.05, 4.56, 27.61], [-0.67, 2.72, 26.15], [1.79, 3.94, 26.15], [-0.03, 4.56, 24.68], [1.18, 2.11, 24.68], [1.8, 3.9, 23.19], [-0.66, 2.72, 23.2], [1.21, 2.1, 21.64], [-0.12, 4.59, 21.81], [-0.6, 2.83, 20.18], [1.53, 4.17, 20.2], [-1.28, 7.02, 33.47], [-2.51, 9.47, 33.47], [-3.12, 7.63, 32.01], [-0.67, 8.86, 32.01], [-2.51, 9.47, 30.54], [-1.28, 7.02, 30.54], [-0.67, 8.86, 29.08], [-3.12, 7.63, 29.08], [-1.28, 7.02, 27.61], [-2.51, 9.47, 27.61], [-3.12, 7.63, 26.15], [-0.67, 8.86, 26.15], [-2.5, 9.47, 24.67], [-1.27, 7.03, 24.67], [-0.67, 8.85, 23.14], [-3.1, 7.65, 23.19], [-1.26, 7.02, 21.57], [-2.49, 9.45, 21.58], [-3.3, 7.08, 20.08], [-0.46, 8.92, 20.17], [-2.51, 3.33, 33.47], [-3.74, 5.79, 33.47], [1.79, 10.09, 32.01], [-1.9, 5.17, 32.01], [-3.74, 5.79, 30.54], [-2.51, 3.33, 30.54], [-1.9, 5.17, 29.08], [1.79, 10.09, 29.08], [-2.51, 3.33, 27.61], [-3.74, 5.79, 27.61], [1.79, 10.09, 26.15], [-1.9, 5.17, 26.15], [-3.74, 5.79, 24.69], [-2.51, 3.33, 24.67], [-1.87, 5.18, 23.25], [1.78, 10.06, 23.2], [-2.52, 3.34, 21.62], [-3.73, 5.76, 21.95], [1.73, 10.46, 20.18], [-1.92, 5.2, 19.92]], "largest_force_eV_per_A": 0.259}, "notes_on_the_results": {"warnings": ["Relaxation hadn't settled in the joined cell (0.26 eV/Å)."]}, "run_times": ["structure search with the learned potential PET-MAD and D3 (136 atoms): 222 s on 16 vCPUs (Intel Xeon).", "r²SCAN+rVV10 relaxation of a slab in our DFT code (136 atoms): 4,992 s on 16 vCPUs (AMD EPYC).", "r²SCAN+rVV10 relaxation of a slab in our DFT code, 12 runs (36 to 136 atoms): 28 to 4,685 s each on 16 vCPUs (AMD EPYC, Intel Xeon).", "r²SCAN+rVV10 single point of a slab in our DFT code, 4 runs (100 to 136 atoms): 76 to 2,192 s each on 60 vCPUs (AMD EPYC, Intel Xeon).", "r²SCAN+rVV10 single point of a slab in our DFT code, 3 runs (36 atoms): 33 to 63 s each on 16 vCPUs (AMD EPYC, Intel Xeon)."]}